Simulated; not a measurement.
{"formula": "K2SrBe2F8", "space_group": "R-3m", "property": "refractive index and optical absorption", "method": {"name": "r²SCAN by independent particles, moved to HSE06's gap, without excitons, local fields, phonons or spin–orbit coupling", "program": "dft", "known_error": "In our tests on 54 crystals with direct gaps over 1.2 eV, it missed the refractive index measured below the gap by 3% on average, while Abbe numbers were about a quarter too high, and absorption near the edge was often only half the measured."}, "notes": ["The onsets rest on HSE06's gap, which is too narrow in such halides, and leave out excitons, which lower a real edge and so take back part of that error. In our tests on five, that gap lay from 1.5 eV under the measured edge of absorption to 0.3 above it.", "The remaining notes are on the crystal's structure and ground state.", "The gap of a halide in r²SCAN is typically 25 to 35% too narrow, by our tests."], "values": {"refractive_index_at_long_wavelengths": 1.42, "electronic_permittivity": 2.0, "refractive_index_at_589_nm": 1.42, "refractive_index_at_589_nm_by_polarisation": {"across c": 1.42, "along c": 1.43}, "birefringence_at_long_wavelengths": 0.008, "birefringence_at_589_nm": 0.008, "abbe_number": 130, "onset_of_direct_absorption_at_1_per_μm_eV": 9.78, "onset_above_band_gap_eV": 0.09, "onset_of_direct_absorption_at_10_per_μm_eV": 10.35, "direct_absorption_at_589_nm_per_μm": 0, "efficiency_of_an_ideal_solar_cell_0.5_μm_thick_by_direct_absorption_percent": 0.0}, "structure": {"cell": {"a": 5.368, "c": 20.433}, "sites": [["K", "6c", 0, 0, 0.2016], ["Sr", "3a", 0, 0, 0], ["Be", "6c", 0, 0, 0.4024], ["F", "6c", 0, 0, 0.327], ["F", "18h", 0.1576, 0.8424, 0.573]], "relaxed_in": "r²SCAN", "starting_structure": "a calculated one from the Materials Project"}, "ground_state": {"method": "r²SCAN", "program": "dft", "energy_above_hull_meV_per_atom": 0, "magnetic_order": "none"}, "notes_on_the_results": {"notes": ["Every transition is moved up by 1.32 eV, which makes the least direct gap 9.76 eV, as in HSE06. The band gap in HSE06 is 9.69 eV, and without phonons nothing is absorbed between the two.", "The transition across r²SCAN's least direct gap, at Γ, is allowed: its Kane energy 2|p|²/m is 3.15 eV, as a mean over polarisations (4.7 across c and 0.00 along c). That is summed over the 3 transitions within about 0.03 eV of the lowest.", "Some polarisation reaches 1 per μm at 9.77 eV, and at 10.06 eV all of them do, a spread of 0.29 eV. By axis, it is first reached at 9.77 eV across c and 10.06 eV along c.", "Up to 17 eV, the mean ε₂, smoothed, has peaks of 1.3 at 12.5 eV, 2.0 at 13.6 eV, 1.8 at 14.3 eV and 1.1 at 16.4 eV."]}, "run_times": {"this_property": ["HSE06 single point with band energies (13 atoms, 36 k-points, bands at 2 k-points): 11 s on 16 vCPUs (AMD EPYC).", "r²SCAN single point with independent-particle optics, 2 runs (13 atoms, 108 k-points): 5 s (1 k-point for the optics, 36 empty bands) and 71 s (51 empty bands) on 4 vCPUs (AMD EPYC).", "Together these used 8.0 vCPU-minutes."]}}